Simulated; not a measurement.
{"formula": "Li2ZnSnSe4", "space_group": "Pc", "property": "an insulator's gap by self-consistent GW, the same whatever the starting functional", "method": {"name": "QSGW, starting from the crystal as relaxed in r²SCAN", "program": "VASP 6.6.1; our DFT code", "as_run": ["QSGW, by VASP on top of our DFT code's G₀W₀, on the structure that r²SCAN relaxed in our DFT code, without spin–orbit coupling or phonons. Starting from HSE06, the levels and orbitals are iterated in both G and the screening."], "by_quantity": ["band gap, least direct gap: QSGW"], "in_general": "Quasiparticle self-consistent GW iterates the levels and orbitals until they reproduce themselves, so it doesn't depend on the starting functional. Its screening lacks the attraction between electrons and holes and is too weak, so its gaps were 0.55 eV wider than measured ones on average over 154 crystals (Großmann and colleagues, 2025). Spin–orbit coupling and phonons, which both narrow gaps, are left out. Our DFT code calculates the first step and VASP the further cycles. Our own scripts extrapolate the first step in plane waves and k-points, add the cycles' change, corrected for their coarse mesh, and interpolate onto denser bands."}, "notes": ["QSGW, by VASP on top of our DFT code's G₀W₀, on the structure that r²SCAN relaxed in our DFT code, without spin–orbit coupling or phonons. Starting from HSE06, the levels and orbitals are iterated in both G and the screening."], "values": {"band_gap_by_QSGW_in_eV": 3.63, "least_direct_gap_by_QSGW_in_eV": 3.63}, "structure": {"cell": {"a": 6.732, "b": 7.068, "c": 10.738, "beta": 128.78}, "sites": [["Li", "2a", 0, 0.1598, 0], ["Li", "2a", 0.2534, 0.335, 0.755], ["Zn", "2a", 0.7475, 0.3249, 0.2509], ["Sn", "2a", 0.4995, 0.1729, 0.5028], ["Se", "2a", 0.1166, 0.1822, 0.4982], ["Se", "2a", 0.382, 0.3277, 0.2515], ["Se", "2a", 0.6275, 0.1673, 0.0086], ["Se", "2a", 0.8689, 0.3455, 0.7507]], "relaxed_in": "r²SCAN", "starting_structure": "a measured one from the Crystallography Open Database"}, "notes_on_the_results": {"notes": ["Band gap by QSGW: 3.63 eV, direct, at Γ.", "Between the two edge states HSE06 gives a gap of 2.58 eV, one step of GW from it gives 3.30 and QSGW gives 3.63.", "Spin–orbit coupling narrows r²SCAN's gap by 0.10 eV, which isn't included."], "on_the_method": {"caveats": ["The numerical error is about ±0.09 eV, its largest part from the first step's extrapolations."], "uncertainty_of_the_calculation": {"band gap": "0.09 eV"}}}, "run_times": {"this_calculation": ["Our DFT code, G₀W₀@HSE06 quasiparticle energies with their ground state, 2 runs (16 atoms, 1,000 bands, 100 eV screening cutoff): 71 s (8 k-points) and 96 s (16 k-points) on 16 vCPUs.", "Our DFT code, G₀W₀@r²SCAN quasiparticle energies with their ground state, 2 runs (16 atoms, 2 k-points): 12 s (1,000 bands, 100 eV screening cutoff) and 21 s (1,085 bands, 105 eV screening cutoff) on 4 vCPUs (AMD EPYC).", "Our DFT code, G₀W₀@r²SCAN quasiparticle energies with their ground state (16 atoms, 2 k-points, 2,029 bands, 165 eV screening cutoff): 20 s on 16 vCPUs (AMD EPYC).", "Our DFT code, G₀W₀@r²SCAN quasiparticle energies with their ground state (16 atoms, 2 k-points, 3,904 bands, 260 eV screening cutoff): 26 s on 60 vCPUs (AMD EPYC).", "Our DFT code, r²SCAN single point with band energies (16 atoms, 36 k-points, bands at 3 k-points): 34 s on 4 vCPUs (Intel Xeon).", "Our DFT code, r²SCAN+SOC single point with band energies (16 atoms, 36 k-points, with a search for the band edges over many further k-points): 34 s on 16 vCPUs (AMD EPYC)."]}}